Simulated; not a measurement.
{"formula": "GaAl3N4", "space_group": "Cm", "property": "surface energy and band edges", "of": {"face": "(2 0 -1)", "terminations": ["Al, with N at 1.08 Å, N at 1.50 Å and Al at 1.98 Å beneath it as cut", "Ga, with N at 0.52 Å beneath it as cut"]}, "method": {"name": "r²SCAN on a slab, with HSE06 for the band edges that are marked so", "program": "dft", "known_error": "We haven't tested such a face's values against measurement."}, "notes": ["The surface stress is rough: in our test on one face of a metal, it went from 0.8 to 1.9 N/m with the mesh and the thickness.", "The cut breaks 11.2 Al–N (1.89 Å) and 5.6 Ga–N (1.94 Å) bonds per nm², for the two new faces together.", "The slab's two sides differ, so its energy and stress are their means, and any pair of numbers is in the order of the terminations.", "The slab is bare and stoichiometric. A learned potential (PET-OMat) chose its cut and starting positions, from which r²SCAN relaxed it, with its middle held. A reconstruction may have been missed.", "The remaining notes are on the crystal's structure and ground state.", "The gap in r²SCAN is typically 20 to 30% too narrow, by our tests."], "caution": "Some of these results are doubtful; see the notes after them.", "values": {"mean_surface_energy_J_per_m2": 3.31, "ionisation_energy_eV": null, "electron_affinity_eV": null, "mean_tensile_surface_stress_averaged_over_directions_N_per_m": -0.1, "outer_atoms_move_out_from_slab_middle_A": [{"Al": -0.36}, {"Ga": -0.25}]}, "structure": {"cell": {"a": 11.437, "b": 3.125, "c": 5.41, "beta": 118.23}, "sites": [["Ga", "2a", 0, 0, 0], ["Al", "2a", 0.2479, 0, 0.5825], ["Al", "2a", 0.4992, 0, 0.4999], ["Al", "2a", 0.7503, 0, 0.0836], ["N", "2a", 0.1937, 0, 0.1936], ["N", "2a", 0.4357, 0, 0.7633], ["N", "2a", 0.6886, 0, 0.6899], ["N", "2a", 0.9389, 0, 0.2791]], "relaxed_in": "r²SCAN", "starting_structure": "an ordered model of a disordered alloy, made by putting other elements into a structure from the Materials Project or the Crystallography Open Database and relaxing it with the learned potential PET-OMat", "slab": {"atoms": 40, "thickness_A": 23.8, "surface_cell": {"a": 3.13, "b": 5.93, "gamma": 74.7}}}, "ground_state": {"method": "r²SCAN", "program": "dft", "energy_above_hull_meV_per_atom": 5, "magnetic_order": "none"}, "notes_on_the_results": {"notes": ["Once relaxed, the slab seems to have an electric field inside, which tilts its levels from one face to the other. So its levels are unreliable, and aren't given as values.", "Relaxing forms new Al–N bonds of 1.97 Å in place of severed ones.", "It moves Al atoms by up to 1.1 Å, so the values are of a face that has rearranged, and may no longer end as it was cut.", "The slab has no gap, because its faces have states of their own or charge passes between them. Moments or a larger reconstruction could open a gap and lower the energy."]}, "run_times": {"this_property": ["The learned potential PET-OMat, first guess at the structure, which DFT may not use (8 atoms): 10 s on 4 vCPUs (Intel Xeon).", "The learned potential PET-OMat, screening and relaxations of candidate slabs, 4 runs (at most 128 atoms): from 51 s (1 face) to 3.0 min (14 faces) on 16 vCPUs, summing to 6.5 min.", "r²SCAN single point, 16 runs: from 9 s (24 atoms, 28 k-points, cell with vacuum) to 2.0 min (40 atoms, 180 k-points, cell with vacuum) on 16 vCPUs (AMD EPYC), summing to 12 min.", "r²SCAN single point, 7 runs: from 9 s (8 atoms, 140 k-points) to 56 s (32 atoms, 14 k-points, cell with vacuum) on 4 vCPUs, summing to 2.6 min.", "r²SCAN relaxation in a fixed cell (32 atoms, 12 k-points, cell with vacuum, 5 steps): 43 s on 4 vCPUs (Intel Xeon Platinum 8488C).", "r²SCAN relaxation in a fixed cell, 7 runs (cell with vacuum): from 13 s (24 atoms, 18 k-points, 5 steps) to 76 s (40 atoms, 84 k-points, 5 steps) on 16 vCPUs (AMD EPYC), summing to 4.1 min.", "r²SCAN single point with band energies (48 atoms, 14 k-points, bands at 23 k-points, cell with vacuum): 37 s on 16 vCPUs (AMD EPYC).", "r²SCAN single point with band energies, 2 runs (8 atoms, bands at 1 k-point): 4 s (72 k-points) and 4 s (80 k-points) on 4 vCPUs (Intel Xeon).", "HSE06 single point (8 atoms, 72 k-points): 5 s on 16 vCPUs (AMD EPYC).", "HSE06 single point, 3 runs (cell with vacuum): from 3.2 min (32 atoms, 8 k-points) to 6.1 min (24 atoms, 28 k-points) on 16 vCPUs (AMD EPYC), summing to 14 min.", "Together these used 10 vCPU-hours.", "These runs were for 4 cuts of its faces together."]}}